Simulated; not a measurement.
{"formula": "CaAlF5", "space_group": "C2/c", "property": "point defect", "of": {"defect": "interstitial H"}, "method": {"name": "DD-RSH-CAM supercell at one k-point, with the atoms held where r²SCAN left them after a search in PBEsol, and corrected for its size", "program": "VASP 6.6.1, with our DFT code for the band gap and the permittivities, and pydefect 0.10.1 for the correction", "known_error": "Hydrogen's levels were 0.13 eV from measured ones on average in eight semiconductors, though in wide gaps it came out deep where a shallow state is also seen."}, "notes": ["Charges from +1 to −1 were calculated, in a supercell of 70 atoms whose images lie 9.7 Å apart. There, at one mean-value k-point, away from Γ, VASP relaxed eleven defect structures with PBEsol, and then, with r²SCAN, the best at each charge that the defect held. A relaxation stops, often at its first step in the second functional, once it is predicted to gain under 4 meV more in the first or 8 meV in the second, and that gain is counted. One that runs out of steps may have up to 50 meV left. The size correction (after Kumagai and Oba) uses a static permittivity of 4.4 to 6.6 by axis.", "Only its likeliest places were calculated, so a lower one may have been missed. Only the nearest neighbours are listed, so longer bonds may be left out.", "In our tests on seven alkali halides, DD-RSH-CAM's gap was within 0.45 eV of the measured one in five, and 0.8 and 1.3 eV too wide in the two fluorides. So this gap may be too wide, and levels may lie nearer one edge or both than is given.", "The remaining notes are on the crystal's structure and ground state.", "The gap of a halide in r²SCAN is typically 25 to 35% too narrow, by our tests."], "caution": "Some of these results are doubtful; see the notes after them.", "structure": {"cell": {"a": 8.722, "b": 6.311, "c": 7.324, "beta": 114.95}, "sites": [["Ca", "4e", 0, 0.4553, 0.25], ["Al", "4a", 0, 0, 0], ["F", "4e", 0, 0.0598, 0.25], ["F", "8f", 0.0123, 0.2836, 0.9725], ["F", "8f", 0.2219, 0.0188, 0.6139]], "relaxed_in": "r²SCAN", "starting_structure": "a measured one from the Crystallography Open Database"}, "values": {"host_band_gap_eV": 14.37, "stable_charges": [1, -1], "transition_levels": [{"charges": "+1/-1", "above_valence_band_eV": 10.03, "below_conduction_band_eV": 4.34}]}, "ground_state": {"method": "r²SCAN", "program": "our DFT code", "energy_above_hull_meV_per_atom": 5, "magnetic_order": "none"}, "notes_on_the_results": {"notes": ["VASP then ran DD-RSH-CAM on three of the defect's structures and on the perfect cell, with the atoms held. Those are the states that were stable in r²SCAN or might become so, and the hybrid hasn't tested any other charge. The valence-band top is the perfect cell's highest level, moved by r²SCAN's step from its k-point to the true top, and the gap of 14.4 eV is DD-RSH-CAM's by our DFT code. DD-RSH-CAM's share of exact exchange falls from 100% at short range to 51% at long range, which is the inverse of the crystal's electronic permittivity, and is half way between at 0.3 Å.", "As the Fermi level rises through the gap, the defect's charge goes from +1 to −1. (+1/−1) lies 10.03 eV above the valence-band top and 4.34 eV below the conduction-band bottom. It takes more than one electron at once (negative U), and there the charge 0 lies 0.11 eV higher.", "Counting from the valence-band top, the study from r²SCAN's energies, in HSE06's gap of 9.6 eV, has (+1/−1) at 6.43 eV. That puts (+1/−1) 3.20 eV below HSE06's conduction-band bottom.", "At a charge of +1, it has 2 F at 1.11 to 1.21 Å. At a charge of −1, it has 1 Al at 1.69 Å and 1 Ca at 2.29 Å, and one F atom has moved 1.3 Å away from it.", "At a charge of +1, DD-RSH-CAM leaves a force of 0.9 eV/Å, net of any in the perfect cell, on an atom, so that state might gain up to some tenths of an eV by relaxing."]}, "run_times": {"this_property": ["Our DFT code, r²SCAN DFPT permittivity and Born charges with their ground state (14 atoms, 60 k-points, further k-points of its own for the field's response): 8 s on 16 vCPUs (AMD EPYC).", "Our DFT code, RPA@r²SCAN dielectric matrix at one q-point with its ground state (14 atoms, 4 k-points, 762 empty bands, 150 eV screening cutoff): 21 s on 16 vCPUs (AMD EPYC).", "Our DFT code, DD-RSH-CAM single point (14 atoms, 32 k-points): 38 s on 16 vCPUs (AMD EPYC).", "Our DFT code, DD-RSH-CAM's screened stand-in single point with band energies (14 atoms, 32 k-points, bands at 2 k-points): 38 s on 16 vCPUs (AMD EPYC).", "Our DFT code, r²SCAN single point (14 atoms, 60 k-points): 7 s on 4 vCPUs (AMD EPYC).", "Our DFT code, HSE06 single point with band energies (14 atoms, 32 k-points, bands at 2 k-points): 44 s on 16 vCPUs (AMD EPYC).", "Our DFT code, r²SCAN single point with band energies (14 atoms, 100 k-points, bands at 4 k-points): 11 s on 4 vCPUs (AMD EPYC).", "Our DFT code, r²SCAN DFPT Γ-point phonons, permittivity and Born charges with their ground state (14 atoms, 60 k-points, further k-points of its own for the field's response): 19 s on 16 vCPUs (AMD EPYC).", "pydefect, finite-size charge corrections, 13 runs: 2 to 3 s each on 4 vCPUs (AMD EPYC), summing to 30 s.", "Its runs, timed or not, include those on the perfect crystal, and the semilocal search for the defect's structures."]}}